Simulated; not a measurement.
{"formula": "Ta3Ru2", "space_group": "P4/mmm", "property": "a calculation that gave no result", "of": {"calculation": "magnetocrystalline anisotropy", "settings": {"functional": "r2SCAN", "self-consistent": false}}, "method": {"name": "magnetocrystalline anisotropy, for the crystal as relaxed in r²SCAN", "program": "dft"}, "notes": ["The remaining notes are on the crystal's structure and ground state.", "The magnetic orders were compared without spin–orbit coupling, which is strong on Ru, and can change which is lowest."], "caution": "The crystal's structure or ground state is in some doubt; see the notes after the results.", "structure": {"cell": {"a": 3.198, "c": 15.823}, "sites": [["Ta", "1a", 0, 0, 0], ["Ta", "1d", 0.5, 0.5, 0.5], ["Ta", "2g", 0, 0, 0.1955], ["Ta", "2g", 0, 0, 0.3957], ["Ru", "2h", 0.5, 0.5, 0.0981], ["Ru", "2h", 0.5, 0.5, 0.2916]], "relaxed_in": "r²SCAN", "starting_structure": "a calculated one from the Materials Project"}, "ground_state": {"method": "r²SCAN", "program": "dft", "energy_above_hull_meV_per_atom": 62, "magnetic_order": "ferromagnetic", "kind_of_order_is_decided_in_this_method": false}, "notes_on_the_results": {"notes": ["The anisotropy is not settled, since the spins' response to spin–orbit coupling could not be solved.", "The remaining notes are on the crystal's structure and ground state.", "Learned potentials relaxed some other structures of this formula and put them higher, and DFT didn't calculate them, so one may still be lower.", "The magnetic order is undecided, since the lowest states are too close to rank with confidence. DFT often gives a metal weak moments that the real one lacks, so this one's may not be real."]}, "run_times": {"this_calculation": ["r²SCAN single point with force-theorem magnetic anisotropy, stopped by an error (10 atoms, 288 k-points, spin-polarised): 33 s on 16 vCPUs (AMD EPYC)."]}}